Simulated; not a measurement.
{"material": "amorphous SiO₂/largely crystalline HfO₂ with an oxide layer of 75% Sn and 25% Sr", "family": "dipole layers between amorphous silica and largely crystalline hafnia", "design": {"dopant": "Sr", "codopant": "Sn", "share": 75}, "added_cations_1e14_per_cm2": {"Sn": 5.44, "Sr": 1.81}, "method": "Learned potentials made this structure. NEP89 quenched the two films, and PET-MAD relaxed them, and then, with every mass set to 25 u, melted the middle of the stack at 5000 K, held it at 3200 K for 4.5 ps, cooled it to 1400 K in 9 ps and then to 100 K, and relaxed it. r²SCAN at 500 eV (PAW, Γ point, dipole correction) then relaxed it for up to 12 steps, towards 0.12 eV/Å. Atoms tagged 0 stayed where the potentials put them, and those tagged 2 moved as one body. The undoped stacks' and crystalline oxides' values were calculated beforehand in the DFT code, with the same PAW files. A threshold shift is the vacuum step of a blank, which is the same stack with a layer of HfO₂, less this stack's.", "check_against_measurements": "This method missed its check: for six elements, differences between mean shifts were 0.32 V off, where 0.25 was allowed and predicting no change gives 0.44. That supports a large change's direction, and not its size. The other quantities are unchecked. No measured shift was compared for Sn. Measured with Sr alone, in other stacks: the most negative of five caps of unknown dose (Kirsch et al., Applied Physics Letters, 2008), whose shifts were 0.25 to 0.6 V in size (Sivasubramani et al., VLSI Symposium 2007).", "limits": "There is no silicon channel, gate metal or fixed charge, and the layer was put at the interface by hand. The potentials have no explicit long-range electrostatics. PET-MAD's energies favour large dipoles more than r²SCAN's do, so it probably exaggerates differences between layers. The slab's free faces can set its gap. The melt's height is fixed by an assumed volume for each oxide, which the added thickness mostly repeats.", "note": "This is one small glass. Its step scatters from glass to glass by 0.6 to 1.2 V, depending on the layer, so only the mean of many is a prediction. A state's shares are as the DFT code divides it among the atoms, and another division would give other shares.", "zero_of_the_shifts": "The blank only adds HfO₂ to HfO₂, which should shift nothing, yet its vacuum step lies 0.26 ± 0.05 V from that of the stack with no layer, for an unknown cause. So the zero of these shifts is unsure by about that much, and those from the blank were mostly more negative than the measured ones.", "threshold_shift_of_all_cells_V": {"mean": -0.288, "standard_error": 0.073, "cells": 123, "mean_from_the_stack_with_no_layer": -0.022}, "r2SCAN": {"vacuum_step_hafnia_less_silica_eV": -1.89, "slab_gap_eV": 2.988, "highest_filled_state_shares": {"O": 0.94, "Si": 0.03, "Hf": 0.02, "Sn": 0.0, "Sr": 0.01}, "lowest_empty_state_shares": {"O": 0.58, "Si": 0.01, "Hf": 0.07, "Sn": 0.33, "Sr": 0.01}, "threshold_shift_V": 0.297, "largest_force_left_eV_per_angstrom": 0.1, "dopants": {"Sn": {"effective_coordination_number": 5.18, "oxygen_bond_angstrom": 2.047, "share_of_its_oxygens_on_Si": 0.25, "share_of_its_oxygens_on_Hf": 0.71}, "Sr": {"effective_coordination_number": 5.49, "oxygen_bond_angstrom": 2.617, "share_of_its_oxygens_on_Si": 0.45, "share_of_its_oxygens_on_Hf": 0.64}}, "Si_O_Si_bridges": 43, "oxygens_on_one_Si": 10, "O_O_bonds": 0}, "structure_from_the_learned_potentials": {"cell_angstrom": [10.5, 10.5, 29.0], "elements": "O O O Si O Si O Si O O O Si Si O Si O Si O O Si O O O Si Si O O O Si Si O Si O Si O Si O Si O Si O O Si O Si O O O O Si O O O O O O O O O O Si O Si O Si O O O O O Si O O O O O Hf O Hf Hf Hf Hf O O O O Hf O O Hf O O Hf O O Hf O O Hf O O O Hf O O O O Hf O Hf Hf O O O Hf O Hf O Hf O Hf O O Hf O O O O O O O O O O Hf Hf O Hf O Hf O O Hf O O Sn O Sr O O Sn O O Sn Sn Sn Sr O Sn O O O O O O O", "tags": "0001011001011100000101101101110001101010100110110100101011000011010100011111211122112121222222122211211121212212221112121112222121121121221221121111111111111111111111", "positions_angstrom": [[5.747, 2.725, 7.548], [1.735, 3.892, 5.579], [0.318, 4.396, 7.726], [6.093, 3.284, 9.032], [6.294, 5.914, 7.408], [1.521, 0.204, 14.84], [2.298, 4.332, 9.503], [0.259, 4.372, 6.098], [9.318, 0.576, 5.318], [3.722, 5.104, 11.676], [5.131, 6.697, 5.312], [9.632, 9.908, 10.706], [0.836, 4.96, 9.221], [9.777, 2.787, 12.322], [8.843, 1.992, 5.978], [10.344, 5.91, 5.695], [7.461, 5.685, 8.51], [9.013, 8.357, 5.957], [1.593, 8.544, 7.682], [6.96, 8.08, 10.482], [6.5, 4.325, 5.357], [5.603, 8.78, 9.843], [8.272, 1.329, 13.854], [5.953, 2.95, 5.959], [1.43, 8.132, 9.249], [6.827, 7.545, 12.01], [3.918, 0.04, 8.544], [10.445, 4.586, 10.546], [9.938, 4.405, 12.112], [4.234, 8.924, 8.939], [9.634, 3.344, 5.488], [9.035, 6.769, 6.159], [1.346, 0.962, 8.35], [3.609, 4.123, 10.416], [5.62, 7.644, 16.241], [6.416, 5.857, 5.778], [0.369, 8.959, 10.179], [2.049, 9.017, 6.199], [6.167, 2.19, 10.236], [10.226, 0.905, 8.381], [7.226, 6.671, 9.738], [4.352, 7.884, 7.651], [3.193, 3.701, 6.307], [1.001, 6.579, 9.226], [7.492, 6.294, 12.894], [0.735, 9.336, 5.342], [2.948, 8.416, 9.844], [6.276, 5.502, 13.514], [9.304, 1.963, 7.547], [5.092, 2.004, 11.493], [8.743, 6.346, 7.732], [9.842, 10.011, 7.654], [1.429, 9.369, 13.951], [4.4, 3.028, 5.394], [8.227, 9.112, 10.456], [3.531, 5.275, 6.788], [9.762, 4.306, 15.989], [4.929, 4.334, 9.461], [7.236, 1.981, 5.643], [2.794, 10.474, 6.306], [9.833, 9.723, 6.054], [7.792, 6.409, 5.204], [9.708, 1.365, 13.126], [5.457, 2.882, 12.858], [3.943, 6.858, 6.414], [9.672, 0.805, 9.873], [7.516, 4.09, 8.827], [0.366, 4.936, 13.374], [2.828, 7.73, 5.601], [3.059, 2.506, 7.429], [2.815, 0.906, 7.659], [5.233, 0.532, 12.16], [1.92, 5.356, 16.453], [0.44, 1.366, 14.237], [0.37, 3.234, 18.372], [9.125, 2.666, 20.215], [0.477, 5.586, 23.366], [5.649, 0.192, 19.938], [7.504, 1.358, 19.606], [2.302, 9.298, 17.744], [2.228, 8.251, 22.261], [7.476, 5.587, 23.366], [2.01, 5.565, 19.411], [8.308, 7.085, 14.101], [7.477, 6.839, 21.782], [4.081, 10.401, 17.946], [9.226, 8.25, 22.264], [7.382, 7.91, 18.251], [7.474, 4.115, 21.978], [5.723, 2.999, 22.268], [0.475, 9.365, 21.978], [9.224, 4.439, 23.793], [7.477, 0.334, 23.372], [7.474, 1.588, 21.79], [3.7, 6.558, 14.225], [0.476, 0.334, 23.372], [5.73, 9.687, 23.793], [2.226, 4.437, 23.795], [6.345, 1.06, 13.883], [7.308, 5.217, 17.919], [7.479, 9.368, 21.974], [3.975, 7.856, 18.206], [3.918, 1.284, 19.544], [4.621, 4.413, 15.6], [5.721, 1.631, 23.744], [5.685, 7.966, 20.156], [2.224, 6.879, 23.733], [7.493, 6.518, 19.638], [5.726, 6.882, 23.736], [3.975, 5.587, 23.364], [2.347, 3.983, 18.114], [3.972, 4.114, 21.976], [9.224, 9.686, 23.796], [9.227, 1.629, 23.744], [3.859, 6.508, 16.229], [9.186, 8.027, 20.107], [3.926, 6.578, 19.708], [2.223, 1.627, 23.746], [0.525, 6.928, 19.688], [5.723, 4.441, 23.79], [5.668, 9.207, 18.526], [5.752, 2.691, 20.059], [8.567, 5.311, 12.154], [2.224, 2.996, 22.27], [0.476, 6.838, 21.78], [3.976, 6.839, 21.78], [2.228, 9.685, 23.791], [2.59, 8.077, 16.158], [9.228, 6.88, 23.738], [1.996, 0.366, 19.296], [4.134, 2.704, 17.994], [0.476, 1.587, 21.788], [7.515, 2.717, 18.079], [0.454, 8.254, 18.134], [9.224, 2.999, 22.269], [0.456, 1.69, 19.696], [3.973, 1.588, 21.788], [5.729, 8.251, 22.261], [9.503, 0.343, 19.242], [3.978, 0.334, 23.371], [3.98, 9.367, 21.977], [9.439, 5.619, 19.21], [9.009, 9.148, 18.213], [0.476, 4.114, 21.978], [2.258, 7.998, 20.17], [7.234, 8.237, 15.324], [3.082, 0.723, 14.714], [0.368, 7.543, 15.103], [2.771, 3.522, 14.025], [7.321, 10.392, 18.109], [4.429, 4.784, 13.524], [5.597, 1.712, 15.534], [5.74, 5.456, 19.939], [9.071, 4.09, 17.852], [1.058, 4.016, 15.079], [5.775, 3.984, 18.44], [3.846, 8.954, 13.504], [1.235, 10.398, 16.433], [3.8, 2.471, 15.543], [3.674, 2.542, 10.902], [9.794, 10.49, 12.216], [4.119, 5.24, 18.04], [8.913, 8.808, 16.209], [2.353, 2.808, 20.031], [2.016, 2.748, 16.448], [6.266, 9.607, 14.295]]}, "structure_after_r2SCAN": {"cell_angstrom": [10.5, 10.5, 29.0], "elements": "O O O Si O Si O Si O O O Si Si O Si O Si O O Si O O O Si Si O O O Si Si O Si O Si O Si O Si O Si O O Si O Si O O O O Si O O O O O O O O O O Si O Si O Si O O O O O Si O O O O O Hf O Hf Hf Hf Hf O O O O Hf O O Hf O O Hf O O Hf O O Hf O O O Hf O O O O Hf O Hf Hf O O O Hf O Hf O Hf O Hf O O Hf O O O O O O O O O O Hf Hf O Hf O Hf O O Hf O O Sn O Sr O O Sn O O Sn Sn Sn Sr O Sn O O O O O O O", "tags": "0001011001011100000101101101110001101010100110110100101011000011010100011111211122112121222222122211211121212212221112121112222121121121221221121111111111111111111111", "positions_angstrom": [[5.747, 2.725, 7.548], [1.735, 3.892, 5.579], [0.318, 4.396, 7.726], [6.101, 3.283, 9.014], [6.294, 5.914, 7.408], [1.275, 0.085, 14.624], [2.29, 4.355, 9.343], [0.259, 4.372, 6.098], [9.318, 0.576, 5.318], [3.583, 5.04, 11.533], [5.131, 6.697, 5.312], [9.562, 9.882, 10.657], [0.824, 4.978, 9.167], [9.623, 2.762, 12.196], [8.843, 1.992, 5.978], [10.344, 5.91, 5.695], [7.461, 5.685, 8.51], [9.013, 8.357, 5.957], [1.593, 8.544, 7.682], [6.902, 8.06, 10.456], [6.5, 4.325, 5.357], [5.566, 8.77, 9.826], [8.09, 1.351, 13.75], [5.953, 2.95, 5.959], [1.405, 8.141, 9.246], [6.74, 7.494, 11.968], [3.918, 0.04, 8.544], [10.401, 4.521, 10.419], [9.818, 4.364, 11.935], [4.209, 8.926, 8.927], [9.634, 3.344, 5.488], [9.035, 6.769, 6.159], [1.346, 0.962, 8.35], [3.562, 4.084, 10.263], [5.326, 7.738, 15.993], [6.416, 5.857, 5.778], [0.333, 8.958, 10.175], [2.049, 9.017, 6.199], [6.133, 2.142, 10.169], [10.226, 0.905, 8.381], [7.192, 6.658, 9.726], [4.352, 7.884, 7.651], [3.193, 3.701, 6.307], [0.968, 6.594, 9.242], [7.356, 6.152, 12.741], [0.735, 9.336, 5.342], [2.92, 8.43, 9.846], [6.162, 5.276, 13.259], [9.304, 1.963, 7.547], [4.956, 1.898, 11.31], [8.743, 6.346, 7.732], [9.842, 10.011, 7.654], [1.156, 9.303, 13.671], [4.4, 3.028, 5.394], [8.172, 9.076, 10.398], [3.531, 5.275, 6.788], [9.53, 4.097, 15.58], [4.94, 4.336, 9.422], [7.236, 1.981, 5.643], [2.794, 10.474, 6.306], [9.833, 9.723, 6.054], [7.792, 6.409, 5.204], [9.514, 1.355, 13.013], [5.274, 2.744, 12.702], [3.943, 6.858, 6.414], [9.644, 0.791, 9.856], [7.516, 4.09, 8.827], [0.254, 4.936, 13.157], [2.828, 7.73, 5.601], [3.059, 2.506, 7.429], [2.815, 0.906, 7.659], [5.048, 0.419, 11.944], [1.693, 5.214, 16.091], [0.268, 1.353, 14.088], [0.085, 3.034, 17.951], [8.838, 2.459, 19.747], [0.195, 5.371, 22.895], [5.396, -0.022, 19.461], [7.218, 1.127, 19.141], [2.013, 9.053, 17.455], [1.946, 8.036, 21.79], [7.194, 5.372, 22.895], [1.748, 5.35, 19.048], [8.111, 6.851, 14.026], [7.195, 6.624, 21.312], [3.787, 10.141, 17.546], [8.944, 8.035, 21.793], [7.2, 7.659, 17.748], [7.192, 3.9, 21.508], [5.441, 2.784, 21.797], [0.193, 9.151, 21.508], [8.942, 4.224, 23.322], [7.195, 0.12, 22.901], [7.192, 1.374, 21.32], [3.627, 6.438, 13.961], [0.194, 0.119, 22.902], [5.449, 9.473, 23.323], [1.944, 4.222, 23.325], [6.186, 0.954, 13.671], [7.044, 4.991, 17.456], [7.197, 9.153, 21.504], [3.66, 7.591, 17.791], [3.672, 1.038, 19.111], [4.467, 4.226, 15.37], [5.439, 1.416, 23.274], [5.432, 7.746, 19.661], [1.942, 6.664, 23.263], [7.242, 6.297, 19.17], [5.444, 6.667, 23.265], [3.693, 5.372, 22.893], [2.078, 3.757, 17.779], [3.69, 3.899, 21.505], [8.942, 9.471, 23.326], [8.946, 1.414, 23.274], [3.554, 6.364, 15.928], [8.918, 7.802, 19.661], [3.675, 6.331, 19.291], [1.941, 1.412, 23.276], [0.234, 6.682, 19.233], [5.441, 4.226, 23.319], [5.406, 8.948, 17.999], [5.48, 2.484, 19.593], [8.461, 5.272, 11.933], [1.942, 2.782, 21.8], [0.194, 6.624, 21.31], [3.694, 6.624, 21.31], [1.946, 9.47, 23.321], [2.323, 7.941, 15.767], [8.946, 6.665, 23.267], [1.731, 0.148, 18.935], [3.87, 2.46, 17.566], [0.194, 1.372, 21.318], [7.248, 2.481, 17.61], [0.158, 7.962, 17.658], [8.942, 2.784, 21.799], [0.168, 1.469, 19.241], [3.691, 1.373, 21.318], [5.447, 8.036, 21.791], [9.219, 0.127, 18.832], [3.696, 0.119, 22.901], [3.698, 9.152, 21.507], [9.164, 5.384, 18.755], [8.779, 8.953, 17.777], [0.194, 3.899, 21.508], [1.956, 7.825, 19.676], [7.006, 8.139, 15.054], [2.847, 0.56, 14.497], [0.12, 7.395, 14.75], [2.62, 3.376, 13.748], [7.056, 10.149, 17.66], [4.303, 4.624, 13.324], [5.378, 1.506, 15.316], [5.502, 5.23, 19.481], [8.791, 3.852, 17.397], [0.862, 3.836, 14.753], [5.517, 3.758, 17.955], [3.602, 8.878, 13.278], [0.954, 10.239, 16.196], [3.592, 2.294, 15.272], [3.585, 2.481, 10.667], [9.599, 10.457, 12.167], [3.834, 4.99, 17.686], [8.72, 8.789, 15.779], [2.076, 2.593, 19.586], [1.774, 2.586, 16.115], [6.119, 9.498, 13.971]]}, "run_times": ["melt and quench of 2 cells with the learned potential PET-MAD, 64 runs (166 atoms): 2,169 to 5,450 s each on 4 vCPUs (AMD EPYC, Intel Xeon).", "r²SCAN relaxation, 127 runs (166 atoms): 110 to 1,096 s each on 16 vCPUs (AMD EPYC, Intel Xeon).", "HSE06 single point, 4 runs (166 atoms): 696 to 1,161 s each on 16 vCPUs (Intel Xeon)."]}